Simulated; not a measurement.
{"material": "amorphous SiO₂/largely crystalline HfO₂ with an oxide layer of 75% Ag and 25% Mg", "family": "dipole layers between amorphous silica and largely crystalline hafnia", "design": {"dopant": "Mg", "codopant": "Ag", "share": 75}, "added_cations_1e14_per_cm2": {"Ag": 5.44, "Mg": 1.81}, "method": "Learned potentials made this structure. NEP89 quenched the two films, and PET-MAD relaxed them, and then, with every mass set to 25 u, melted the middle of the stack at 5000 K, held it at 3200 K for 4.5 ps, cooled it to 1400 K in 9 ps and then to 100 K, and relaxed it. r²SCAN at 500 eV (PAW, Γ point, dipole correction) then relaxed it for up to 12 steps, towards 0.12 eV/Å. Atoms tagged 0 stayed where the potentials put them, and those tagged 2 moved as one body. The undoped stacks' and crystalline oxides' values were calculated beforehand in the DFT code, with the same PAW files. A threshold shift is the vacuum step of a blank, which is the same stack with a layer of HfO₂, less this stack's.", "check_against_measurements": "This method missed its check: for six elements, differences between mean shifts were 0.32 V off, where 0.25 was allowed and predicting no change gives 0.44. That supports a large change's direction, and not its size. The other quantities are unchecked. No measured shift was compared for Ag.", "limits": "There is no silicon channel, gate metal or fixed charge, and the layer was put at the interface by hand. The potentials have no explicit long-range electrostatics. PET-MAD's energies favour large dipoles more than r²SCAN's do, so it probably exaggerates differences between layers. The slab's free faces can set its gap. The melt's height is fixed by an assumed volume for each oxide, which the added thickness mostly repeats.", "note": "This is one small glass. Its step scatters from glass to glass by 0.6 to 1.2 V, depending on the layer, so only the mean of many is a prediction. A state's shares are as the DFT code divides it among the atoms, and another division would give other shares.", "zero_of_the_shifts": "The blank only adds HfO₂ to HfO₂, which should shift nothing, yet its vacuum step lies 0.26 ± 0.05 V from that of the stack with no layer, for an unknown cause. So the zero of these shifts is unsure by about that much, and those from the blank were mostly more negative than the measured ones.", "threshold_shift_of_all_cells_V": {"mean": -0.831, "standard_error": 0.078, "cells": 123, "mean_from_the_stack_with_no_layer": -0.569}, "r2SCAN": {"vacuum_step_hafnia_less_silica_eV": -2.096, "slab_gap_eV": 2.604, "highest_filled_state_shares": {"O": 0.34, "Si": 0.01, "Hf": 0.02, "Mg": 0.0, "Ag": 0.63}, "lowest_empty_state_shares": {"O": 0.44, "Si": 0.03, "Hf": 0.06, "Mg": 0.0, "Ag": 0.46}, "threshold_shift_V": 1.089, "largest_force_left_eV_per_angstrom": 0.119, "dopants": {"Ag": {"effective_coordination_number": 2.97, "oxygen_bond_angstrom": 2.29, "share_of_its_oxygens_on_Si": 0.57, "share_of_its_oxygens_on_Hf": 0.5}, "Mg": {"effective_coordination_number": 4.98, "oxygen_bond_angstrom": 2.044, "share_of_its_oxygens_on_Si": 0.45, "share_of_its_oxygens_on_Hf": 0.55}}, "Si_O_Si_bridges": 45, "oxygens_on_one_Si": 8, "O_O_bonds": 0}, "structure_from_the_learned_potentials": {"cell_angstrom": [10.5, 10.5, 28.0], "elements": "O Si O Si O O O O O O Si O Si O O O O Si O Si O O O Si O O Si O O O O Si Si Si O O Si O Si O O O O O O O Si Si Si O Si O Si Si O Si O O O O Si O Si Si O O O O O O Si O O Hf O O Hf Hf Hf Hf O Hf O O Hf O Hf Hf Hf Hf O Hf O O O Hf O O Hf Hf O O O O O O O O O O O Hf Hf O O O O O Hf O Hf Hf O Hf Hf O O O Hf O O O O O O O Hf O O O O O O O O Mg O Mg O Ag Ag Ag O Ag O Ag Ag", "tags": "0111001110100100101001000110011000001110001100011101000001111011111110112112122221121222211112211221122221221212112122212112111222211211111212111111111111111", "positions_angstrom": [[3.092, 1.121, 7.486], [0.997, 9.152, 10.395], [5.213, 6.264, 9.771], [6.855, 9.359, 10.862], [2.183, 6.984, 5.694], [3.866, 6.94, 7.735], [1.835, 2.32, 9.365], [1.869, 6.296, 12.651], [9.849, 2.867, 13.936], [9.058, 6.115, 8.404], [6.339, 1.476, 11.532], [5.565, 9.463, 7.327], [1.804, 0.98, 8.451], [2.13, 8.015, 10.715], [3.583, 2.873, 5.672], [0.832, 9.074, 6.333], [7.479, 4.493, 9.908], [8.568, 6.41, 6.893], [1.772, 10.228, 9.487], [7.041, 9.083, 7.889], [3.903, 4.361, 7.969], [0.437, 9.741, 11.827], [1.005, 6.893, 8.006], [4.42, 4.039, 6.454], [9.868, 6.897, 6.004], [6.063, 8.207, 11.637], [9.484, 10.341, 12.352], [9.535, 0.22, 5.325], [8.294, 2.97, 7.954], [0.847, 3.556, 12.262], [5.826, 0.11, 10.792], [8.001, 0.454, 5.858], [0.483, 0.132, 6.06], [3.167, 1.306, 5.88], [6.786, 10.088, 5.12], [8.024, 4.979, 6.271], [3.184, 6.948, 13.408], [6.613, 5.752, 11.978], [7.999, 5.328, 11.206], [7.524, 7.674, 7.135], [7.779, 2.079, 5.679], [0.487, 0.898, 7.506], [7.123, 8.769, 9.415], [8.86, 6.596, 10.78], [7.997, 10.326, 7.387], [5.934, 3.531, 6.661], [3.774, 6.914, 6.091], [8.231, 3.107, 9.576], [0.92, 3.338, 13.978], [6.84, 0.907, 12.989], [7.532, 3.424, 6.603], [4.154, 6.679, 12.13], [3.947, 5.738, 8.842], [5.308, 9.598, 5.73], [4.627, 8.132, 5.379], [0.841, 7.464, 6.482], [4.285, 0.281, 5.313], [7.448, 1.963, 10.414], [8.291, 9.656, 11.5], [10.25, 8.427, 9.676], [9.727, 3.01, 12.141], [4.343, 5.45, 5.627], [10.062, 6.815, 9.442], [5.518, 6.734, 11.298], [9.716, 3.203, 10.301], [0.581, 5.839, 10.367], [2.023, 2.218, 14.358], [2.875, 5.43, 10.07], [9.574, 1.402, 11.981], [1.712, 0.873, 5.248], [1.959, 6.445, 11.016], [8.61, 4.229, 12.282], [3.823, 3.108, 20.874], [6.642, 4.979, 17.356], [1.039, 4.602, 14.992], [9.023, 8.354, 22.828], [1.338, 8.319, 17.647], [10.32, 3.103, 22.456], [2.409, 8.356, 21.355], [5.072, 3.104, 22.458], [6.544, 10.104, 21.066], [6.671, 1.103, 17.589], [4.782, 1.693, 18.006], [9.072, 6.603, 20.87], [9.408, 10.123, 18.622], [9.023, 1.356, 22.828], [10.32, 6.603, 22.456], [10.321, 10.103, 22.457], [7.657, 1.354, 21.352], [1.288, 5.06, 16.902], [2.864, 8.353, 19.198], [3.53, 3.098, 18.721], [3.874, 6.275, 14.705], [9.072, 10.102, 20.871], [3.774, 8.357, 22.831], [4.267, 7.99, 15.783], [8.04, 10.081, 17.026], [3.774, 4.86, 22.832], [2.408, 4.857, 21.356], [3.882, 6.419, 18.773], [2.42, 3.367, 17.107], [0.964, 4.854, 22.878], [3.774, 1.357, 22.831], [9.024, 4.855, 22.829], [1.295, 6.606, 21.067], [7.569, 3.099, 17.472], [9.074, 3.104, 20.87], [6.217, 8.353, 22.876], [6.622, 1.363, 15.624], [6.545, 3.103, 21.067], [10.236, 1.499, 18.483], [5.071, 10.103, 22.457], [7.272, 10.352, 14.631], [7.856, 6.572, 17.164], [6.216, 1.353, 22.879], [5.99, 8.886, 15.303], [1.294, 3.104, 21.069], [1.295, 10.106, 21.068], [7.658, 4.854, 21.353], [3.179, 9.374, 16.887], [2.407, 1.355, 21.357], [9.186, 6.653, 18.685], [0.353, 9.897, 17.119], [7.657, 8.354, 21.353], [3.839, 10.247, 18.668], [2.511, 4.948, 19.21], [5.256, 7.101, 17.419], [3.823, 10.105, 20.873], [5.071, 6.603, 22.456], [6.544, 6.603, 21.066], [3.823, 6.607, 20.872], [7.925, 4.962, 19.242], [7.84, 1.239, 19.257], [0.966, 8.354, 22.88], [6.01, 4.443, 15.599], [2.623, 1.319, 19.256], [9.107, 3.061, 18.796], [5.682, 9.84, 18.23], [2.678, 6.646, 17.115], [0.966, 1.353, 22.88], [0.014, 8.356, 19.137], [6.216, 4.853, 22.878], [7.982, 8.31, 19.171], [0.129, 6.811, 17.1], [4.987, 4.67, 18.529], [6.885, 8.386, 17.481], [3.064, 8.467, 14.026], [1.059, 3.87, 10.141], [9.145, 10.073, 13.916], [3.97, 3.321, 15.361], [2.235, 0.054, 13.928], [7.934, 3.398, 14.893], [5.228, 2.605, 11.775], [5.653, 4.036, 13.417], [10.299, 4.542, 18.147], [3.594, 2.383, 10.526], [1.225, 1.305, 16.429]]}, "structure_after_r2SCAN": {"cell_angstrom": [10.5, 10.5, 28.0], "elements": "O Si O Si O O O O O O Si O Si O O O O Si O Si O O O Si O O Si O O O O Si Si Si O O Si O Si O O O O O O O Si Si Si O Si O Si Si O Si O O O O Si O Si Si O O O O O O Si O O Hf O O Hf Hf Hf Hf O Hf O O Hf O Hf Hf Hf Hf O Hf O O O Hf O O Hf Hf O O O O O O O O O O O Hf Hf O O O O O Hf O Hf Hf O Hf Hf O O O Hf O O O O O O O Hf O O O O O O O O Mg O Mg O Ag Ag Ag O Ag O Ag Ag", "tags": "0111001110100100101001000110011000001110001100011101000001111011111110112112122221121222211112211221122221221212112122212112111222211211111212111111111111111", "positions_angstrom": [[3.092, 1.121, 7.486], [1.036, 9.146, 10.356], [5.243, 6.234, 9.734], [6.914, 9.347, 10.871], [2.183, 6.984, 5.694], [3.866, 6.94, 7.735], [1.844, 2.31, 9.369], [1.894, 6.32, 12.618], [9.988, 2.866, 13.822], [9.058, 6.115, 8.404], [6.414, 1.484, 11.49], [5.565, 9.463, 7.327], [1.804, 0.98, 8.451], [2.166, 8.009, 10.666], [3.583, 2.873, 5.672], [0.832, 9.074, 6.333], [7.503, 4.506, 9.901], [8.568, 6.41, 6.893], [1.822, 10.214, 9.457], [7.041, 9.083, 7.889], [3.903, 4.361, 7.969], [0.509, 9.741, 11.798], [1.005, 6.893, 8.006], [4.42, 4.039, 6.454], [9.868, 6.897, 6.004], [6.092, 8.192, 11.614], [9.562, 10.376, 12.303], [9.535, 0.22, 5.325], [8.294, 2.97, 7.954], [0.924, 3.617, 12.121], [5.886, 0.098, 10.811], [8.001, 0.454, 5.858], [0.483, 0.132, 6.06], [3.167, 1.306, 5.88], [6.786, 10.088, 5.12], [8.024, 4.979, 6.271], [3.238, 6.968, 13.308], [6.66, 5.757, 11.953], [8.05, 5.351, 11.18], [7.524, 7.674, 7.135], [7.779, 2.079, 5.679], [0.487, 0.898, 7.506], [7.171, 8.778, 9.412], [8.888, 6.631, 10.757], [7.997, 10.326, 7.387], [5.934, 3.531, 6.661], [3.774, 6.914, 6.091], [8.258, 3.129, 9.556], [1.032, 3.416, 13.811], [7.009, 0.987, 12.92], [7.532, 3.424, 6.603], [4.173, 6.654, 12.025], [3.947, 5.738, 8.842], [5.308, 9.598, 5.73], [4.627, 8.132, 5.379], [0.841, 7.464, 6.482], [4.285, 0.281, 5.313], [7.498, 1.959, 10.359], [8.352, 9.628, 11.522], [10.272, 8.451, 9.643], [9.811, 3.025, 12.033], [4.343, 5.45, 5.627], [10.089, 6.837, 9.403], [5.568, 6.721, 11.25], [9.76, 3.241, 10.23], [0.591, 5.864, 10.337], [2.163, 2.319, 14.17], [2.873, 5.413, 10.05], [9.673, 1.414, 11.854], [1.712, 0.873, 5.248], [1.97, 6.448, 10.987], [8.688, 4.239, 12.228], [3.908, 3.261, 20.623], [6.688, 5.156, 17.129], [1.113, 4.7, 14.806], [9.109, 8.507, 22.577], [1.398, 8.473, 17.409], [10.406, 3.256, 22.205], [2.494, 8.508, 21.104], [5.158, 3.256, 22.207], [6.629, 10.256, 20.815], [6.698, 1.27, 17.38], [4.821, 1.832, 17.787], [9.158, 6.756, 20.62], [9.464, 10.267, 18.371], [9.108, 1.509, 22.577], [10.406, 6.756, 22.205], [10.407, 10.255, 22.206], [7.743, 1.506, 21.102], [1.368, 5.199, 16.695], [2.927, 8.502, 18.965], [3.57, 3.238, 18.476], [3.956, 6.33, 14.6], [9.158, 10.255, 20.62], [3.86, 8.509, 22.581], [4.334, 8.097, 15.59], [8.086, 10.249, 16.759], [3.859, 5.013, 22.581], [2.493, 5.01, 21.106], [3.944, 6.555, 18.538], [2.464, 3.492, 16.878], [1.05, 5.007, 22.628], [3.859, 1.51, 22.58], [9.109, 5.008, 22.578], [1.381, 6.758, 20.816], [7.605, 3.245, 17.26], [9.159, 3.257, 20.619], [6.302, 8.506, 22.625], [6.582, 1.476, 15.441], [6.631, 3.256, 20.816], [10.29, 1.644, 18.201], [5.157, 10.256, 22.206], [7.398, 10.435, 14.578], [7.944, 6.725, 16.916], [6.302, 1.506, 22.628], [6.09, 8.959, 15.162], [1.38, 3.257, 20.818], [1.38, 10.258, 20.817], [7.744, 5.006, 21.102], [3.246, 9.511, 16.658], [2.493, 1.508, 21.106], [9.261, 6.795, 18.424], [0.373, 10.017, 16.861], [7.743, 8.507, 21.102], [3.901, 10.396, 18.422], [2.557, 5.098, 18.962], [5.355, 7.195, 17.226], [3.908, 10.258, 20.622], [5.157, 6.756, 22.206], [6.629, 6.756, 20.815], [3.909, 6.759, 20.621], [7.989, 5.122, 18.998], [7.924, 1.379, 19.02], [1.051, 8.507, 22.629], [6.133, 4.604, 15.382], [2.674, 1.461, 19.019], [9.173, 3.204, 18.54], [5.745, 9.986, 18.015], [2.757, 6.801, 16.891], [1.051, 1.506, 22.629], [0.084, 8.519, 18.902], [6.302, 5.005, 22.627], [8.056, 8.478, 18.911], [0.212, 6.95, 16.884], [5.028, 4.794, 18.294], [6.939, 8.528, 17.231], [3.146, 8.514, 13.861], [1.105, 3.92, 10.025], [9.289, 10.173, 13.883], [4.051, 3.407, 15.198], [2.283, 0.118, 13.646], [8.088, 3.404, 14.784], [5.28, 2.593, 11.717], [5.782, 3.962, 13.318], [10.357, 4.689, 17.916], [3.603, 2.362, 10.53], [1.203, 1.386, 16.068]]}, "run_times": ["melt and quench of 2 cells with the learned potential PET-MAD, 64 runs (157 atoms): 2,581 to 6,597 s each on 4 vCPUs (AMD EPYC, Intel Xeon).", "r²SCAN relaxation, 125 runs (157 atoms): 120 to 1,118 s each on 16 vCPUs (AMD EPYC, Intel Xeon).", "HSE06 single point, 4 runs (157 atoms): 373 to 488 s each on 16 vCPUs (AMD EPYC)."]}